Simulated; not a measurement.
{"material": "amorphous ZrO₂", "defect": "N in place of O", "method": "These results are calculated by density functional theory, in the hybrid HSE06 unless a key names another functional. The film is modelled by 6 periodic cells, with no surface, which were chosen from 12 for a low energy and a wide gap. First the learned potential PET-MAD-S 1.6 quenched them from the melt at about 70 K/ps, with springs to keep hot anions from pairing. r²SCAN then aged each by keeping whichever of over 100 local disturbances lowered it, and r²SCAN+rVV10 relaxed it to zero stress. Plain r²SCAN then relaxed its atoms once more. Each site is a random O atom of a cell. The film only relaxes about the defect, and isn't melted or annealed with it, so an impurity that was there during growth may be bonded otherwise. Our plane-wave PAW DFT code relaxed each charge at fixed volume and spin, first in r²SCAN (500 eV) from distorted starts and from the neighbouring charges' structures, and then in HSE06 (450 eV) from the best of those, at Γ. Spin–orbit coupling and zero-point motion are left out. Charged cells have Kumagai and Oba's correction, and vertical levels that of Gake et al., both in our own code, with the film's dielectric constants from perturbation theory in r²SCAN, at Γ in one to three of its cells.", "known_error": "In our tests, mostly on vacancies, H and main-group guests in oxides and nitrides, a site's thermodynamic level in HSE06 moved by 0.05 eV in VASP at the same structures (root mean square), by 0.2 in a cell four times as large, and by 0.2 with 60% more starts, which moved a mean of six sites by 0.1. Most hardly moved, and a few by 1 eV or more. Those starts moved HSE06's vertical levels by 0.4 eV, and formation energies in both HSE06 and r²SCAN by 0.2, apart from two sites in Si₃N₄. Where we compared them, HSE06's gaps of such cells lay from about 1.5 eV under measured ones (SiO₂ and AlN) to about 1 over (Nb₂O₅), so whether a level near an edge is in a real film's gap isn't settled.", "check_against_measurements": "In HSE06, eleven vertical levels in amorphous oxides were 0.9 eV from measured absorption, photoemission and detrapping energies (root mean square), which misses our bar of 0.6, though an absorption also has the attraction that these leave out. The error in a change was 1.2 eV, against 2.1 for predicting none. HSE06's thermodynamic levels in two silicate glasses failed against redox potentials in melts: under 80% of pairs were in order, and changes were worse than predicting none. A melt compensates each charge and these cells don't, and the errors follow the defect's charge, by about 1 eV for each unit.", "definitions": "A level is the Fermi level at which two relaxed charges are equal in energy, whatever barrier lies between them. A vertical level keeps the atoms of its first charge, and has no attraction between electron and hole. Each method's edges are its own highest filled and lowest empty levels of the same cell with nothing added. They can be tail states, and they and the film's own traps can lie on the miscoordinated atoms that a fast quench leaves. U is the level at which a charge gains an electron less that at which it loses one. It is given only at sites where every carrier is on or beside the defect, so its mean needn't be the difference of the mean levels. A carrier counts as spread if under about half of it lies in a sphere of 15 atoms' volume. So small a cell can't hold a shallow, hydrogen-like state. A state with no unpaired electron is spin-restricted. Each method has its own state of each charge, which is the lowest that it found, except that one with a spread carrier has to be 0.7 eV lower to count, and one with a carrier trapped elsewhere 0.5 eV. Charges that weren't tried can be lower, as the film itself can trap further carriers. A bond is any contact within 0.45 Å of the covalent radii's sum that no third atom bridges at over 80°. Formation energies have the Fermi level at the method's own valence edge, and exchange atoms with N₂ molecules and O₂ molecules. They leave out what the glass itself gained, where undoing the defect shows a gain. An atom's spin or share is that in its Voronoi cell.", "charges_tried": ["+1", "0", "−1"], "site": "2 of 6", "place_angstrom": [7.41, 7.14, 4.8], "bonds_of_the_O_that_was_there_in_r2scan": "Zr at 2.09, Zr at 2.10, Zr at 2.13, Zr at 2.17 Å", "the_host_cells_atoms_by_number_of_bonds_in_r2scan": {"O": {"2": 3, "3": 43, "4": 26}, "Zr": {"5": 1, "6": 15, "7": 16, "8": 4}}, "structure_before_relaxing_made_from_the_r2scan_host": {"lattice_angstrom": [[10.861, 0.151, -0.11], [0.15, 10.76, 0.045], [-0.113, 0.045, 11.464]], "positions_angstrom": {"O1": [0.73, 4.31, 7.29], "O2": [6.19, 6.11, 2.67], "O3": [8.78, 1.59, 7.95], "O4": [4.35, 8.71, 2.46], "O5": [4.2, 3.57, 3.59], "O6": [9.13, 3.8, 9.23], "O7": [7.6, 9.47, 9.8], "O8": [1.07, 7.69, 3.89], "O9": [5.86, 8.81, 6.15], "O10": [7.68, 1.45, 10.52], "O11": [7.83, 4.8, 4.19], "O12": [6.76, 4.52, 10.33], "O13": [4.13, 9.44, 11.27], "O14": [4.54, 1.29, 11.32], "O15": [1.92, 7.58, 10.97], "O16": [0.41, 2.26, 9.18], "O17": [2.06, 2.89, 0.31], "O18": [6.11, 3.83, 1.19], "O19": [1.89, 5.22, 5.14], "O20": [6.24, 3.5, 5.52], "O21": [0.19, 0.56, 0.43], "O22": [4.6, 7.07, 7.99], "O23": [0.77, 10.2, 3.79], "O24": [3.66, 10.44, 4.67], "O25": [0.07, 10.2, 6.84], "O26": [3.08, 10.4, 7.68], "O27": [3.69, 4.33, 6.91], "O28": [3.76, 1.9, 5.94], "O29": [10.2, -0.07, 9.42], "O30": [2.92, 2.02, 8.66], "O31": [1.68, 2.32, 4.25], "O32": [6.6, 6.89, 9.81], "O33": [0.8, 1.76, 6.66], "O34": [5.22, 6.02, 5.3], "O35": [10.17, 5.62, 4.28], "O36": [10.24, 1.79, 2.98], "O37": [8.07, 9.63, 7.39], "O38": [2.84, 6.3, 2.16], "O39": [9.06, 10.29, 1.9], "O40": [8.75, 6.04, 10.92], "O41": [6.71, 9.46, 3.83], "O42": [2.85, 5.44, 9.22], "O43": [2.15, 10.86, 10.16], "O44": [7.63, 2.49, 3.04], "O45": [9.8, 7.99, 6.16], "O46": [0.65, 5.04, 10.47], "O47": [8.58, 4.92, 1.79], "O48": [0.96, 8.74, 9.03], "O49": [7.55, 6.92, 7.42], "O50": [1.6, 6.89, 7.17], "O51": [6.26, 4.65, 7.89], "O52": [5.37, 1.07, 2.92], "O53": [9.03, 4.99, 6.86], "O54": [10.57, 6.73, 1.85], "O55": [10.1, 6.87, 8.51], "O56": [10.09, 3.06, 0.39], "O57": [6.09, 0.96, 6.67], "O58": [9.24, 8.35, 3.64], "O59": [0.41, 4.04, 2.4], "O60": [6.71, 10.44, 1.16], "O61": [7.72, 7.58, 1.28], "O62": [10.16, 8.82, 0.2], "O63": [8.83, 10.87, 4.72], "O64": [4.8, 6.33, 11.43], "O65": [9.67, 2.81, 5.3], "O66": [4.3, 3.73, 10.22], "O67": [3.55, 7.81, 4.91], "O68": [1.77, 8.99, 1.58], "O69": [2.76, 0.76, 2.15], "O70": [5.67, 1.89, 8.96], "O71": [5.43, 10.08, 8.53], "Zr72": [6.92, 5.76, 0.53], "Zr73": [5.48, 7.71, 4.08], "Zr74": [2.1, 3.29, 6.04], "Zr75": [3.45, 6.35, 6.39], "Zr76": [9.7, 1.86, 10.3], "Zr77": [2.2, 3.52, 9.95], "Zr78": [5.98, 2.73, 10.94], "Zr79": [10.01, 8.99, 7.95], "Zr80": [4.66, 10.47, 6.44], "Zr81": [8.51, 6.56, 3.11], "Zr82": [-0.11, 6.03, 6.3], "Zr83": [7.44, 0.43, 2.96], "Zr84": [0.94, 1.93, 1.68], "Zr85": [8.24, 5.58, 8.99], "Zr86": [4.92, 5.52, 9.45], "Zr87": [8.14, 9.26, 0.3], "Zr88": [8.09, 9.03, 5.37], "Zr89": [9.41, 3.56, 3.41], "Zr90": [4.7, 10.61, 1.38], "Zr91": [6.38, 8.25, 8.31], "Zr92": [7.22, 0.53, 8.55], "Zr93": [1.25, 6.65, 9.27], "Zr94": [5.25, 2.88, 7.09], "Zr95": [7.05, 5.39, 6.02], "Zr96": [2.51, 9.1, 3.61], "Zr97": [10.63, 8.91, 2.32], "Zr98": [10.33, 5.08, 0.46], "Zr99": [10.6, 0.93, 4.9], "Zr100": [3.9, 0.38, 9.58], "Zr101": [9.94, 3.18, 7.4], "Zr102": [0.9, 9.53, 11.03], "Zr103": [3.56, 7.54, 0.77], "Zr104": [1.12, 0.43, 8.23], "Zr105": [6.09, 3.96, 3.24], "Zr106": [1.28, 5.77, 3.23], "Zr107": [3.61, 1.68, 3.81], "N108": [7.41, 7.14, 4.8]}}, "gap_in_hse06_ev": 5.35, "gap_in_r2scan_ev": 4.2, "levels": [{"charges": "+1/0", "above_valence_edge_in_hse06_ev": 2.62, "below_conduction_edge_in_hse06_ev": 2.73, "above_valence_edge_in_r2scan_ev": 1.48}, {"charges": "0/−1", "above_valence_edge_in_hse06_ev": 1.33, "below_conduction_edge_in_hse06_ev": 4.02, "above_valence_edge_in_r2scan_ev": 0.7}, {"charges": "+1/−1", "above_valence_edge_in_hse06_ev": 1.97, "below_conduction_edge_in_hse06_ev": 3.38, "above_valence_edge_in_r2scan_ev": 1.09}], "vertical_levels": [{"from_charge": "0", "to_charge": "+1", "above_valence_edge_in_hse06_ev": -0.01, "below_conduction_edge_in_hse06_ev": 5.36, "notes_on_hse06": ["Here it lies within the valence band."]}, {"from_charge": "0", "to_charge": "−1", "above_valence_edge_in_hse06_ev": 2.47, "below_conduction_edge_in_hse06_ev": 2.88}, {"from_charge": "−1", "to_charge": "0", "above_valence_edge_in_hse06_ev": 0.37, "below_conduction_edge_in_hse06_ev": 4.98}], "u_by_charge_in_hse06_ev": {"0": -1.29}, "states_in_hse06": [{"charge": "+1", "unpaired_electrons": 0, "carriers": "on or beside the defect", "lowest_of_the_charges_tried_at_fermi_levels": "below 1.97 eV", "formation_energy_in_hse06_ev": 3.28, "formation_energy_in_r2scan_ev": 4.29, "correction_included_in_hse06_ev": 0.05, "bonds_of_the_added_N": "O at 1.44, Zr at 2.15, Zr at 2.21, Zr at 2.26, Zr at 2.27 Å", "new_bonds_between_anions": ["O49–N108 at 1.44 Å"], "unpaired_electrons_tried_in_either_method": [0, 2], "starts": {"HSE06": 1, "r²SCAN": 14}, "largest_force_ev_per_angstrom": 0.04, "relaxed_positions_of_atoms_that_moved_over_0.15_angstrom": {"O2": [6.35, 6.46, 2.75], "O5": [4.12, 3.51, 3.47], "O7": [8.07, 9.48, 9.66], "O9": [5.49, 8.82, 6.12], "O11": [7.65, 4.59, 4.09], "O20": [6.03, 3.3, 5.5], "O25": [-0.09, 10.25, 6.96], "O32": [6.78, 6.86, 9.24], "O37": [7.9, 9.65, 7.28], "O44": [7.8, 2.29, 2.95], "O45": [9.85, 8.03, 6.31], "O49": [7.34, 7.08, 6.6], "O52": [5.44, 1.24, 2.98], "O57": [5.92, 0.95, 6.8], "O61": [7.87, 7.58, 1.16], "O64": [5.02, 6.53, 11.34], "O67": [3.46, 7.72, 4.82], "O71": [5.47, 9.98, 8.72], "Zr79": [9.83, 9.07, 8.19], "Zr80": [4.5, 10.55, 6.42], "Zr81": [8.43, 6.5, 3.24], "Zr83": [7.49, 0.29, 2.92], "Zr88": [8.31, 9.05, 5.34], "Zr91": [6.21, 8.27, 7.97], "Zr94": [5.04, 2.83, 7.23], "Zr95": [6.9, 5.09, 5.92], "Zr105": [6.08, 3.39, 3.26], "N108": [7.42, 7.1, 5.17]}}, {"charge": "0", "unpaired_electrons": 1, "carriers": "on or beside the defect", "formation_energy_in_hse06_ev": 5.9, "formation_energy_in_r2scan_ev": 5.77, "bonds_of_the_added_N": "Zr at 2.13, Zr at 2.13, Zr at 2.15, Zr at 2.16 Å", "atoms_with_most_spin": [{"atom": "N108", "spin": 0.69}, {"atom": "O2", "spin": 0.1, "from_the_added_atom_angstrom": 2.6, "bonds": "Zr at 2.26, Zr at 2.29, Zr at 2.35, Zr at 2.36 Å"}], "unpaired_electrons_tried_in_either_method": [1], "starts": {"HSE06": 1, "r²SCAN": 12}, "largest_force_ev_per_angstrom": 0.021}, {"charge": "−1", "unpaired_electrons": 0, "lowest_of_the_charges_tried_at_fermi_levels": "above 1.97 eV", "formation_energy_in_hse06_ev": 7.23, "formation_energy_in_r2scan_ev": 6.47, "correction_included_in_hse06_ev": 0.08, "bonds_of_the_added_N": "Zr at 2.04, Zr at 2.06, Zr at 2.06, Zr at 2.11 Å", "unpaired_electrons_tried_in_either_method": [0], "starts": {"HSE06": 1, "r²SCAN": 7}, "largest_force_ev_per_angstrom": 0.021, "relaxed_positions_of_atoms_that_moved_over_0.15_angstrom": {"O31": [1.77, 2.45, 4.22]}}]}